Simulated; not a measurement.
{"formula": "CuMnAsS4", "space_group": "Imma", "property": "magnetocrystalline anisotropy and orbital moments", "method": {"name": "r²SCAN with spin–orbit coupling, in the projected form, by second variation, summed by tetrahedra, without the spins' canting", "program": "dft", "known_error": "On 20 ferromagnetic metals in our tests, given their measured structures and orders, it had the measured easy direction for 16 and the anisotropy constant within a factor of two for 10, but another order can reverse its sign. r²SCAN has no unique form for spins that can tilt. On 60 random magnets with small cells, in the DFT code but with smearing, older PAW data and coarser k-meshes, the spin–orbit part in its multicollinear form, which we trust less, differed from the projected form's by a median of 21%, and had the other sign for 6."}, "notes": ["The anisotropy field is 2K/M, the magnetic hardness is √(K/μ₀M²), and the bound on the energy product is for a coercivity as large as that field.", "The anisotropy is for 0 K, and includes the dipolar energy. We haven't tested the orbital moments against measurements.", "An element's sites are numbered as they come in the structure.", "The remaining notes are on the crystal's structure and ground state.", "Without a U, r²SCAN can turn an insulating sulfide or selenide with moments into a metal, as r²SCAN did GaV₄S₈ in our tests, though most such metals had no gap in HSE06 either.", "r²SCAN can give a metal moments that are too large, or that the real one lacks, and can choose the wrong order."], "structure": {"cell": {"a": 7.084, "b": 7.119, "c": 10.049}, "sites": [["Cu", "4e", 0, 0.25, 0.6216], ["Mn", "4a", 0, 0, 0], ["As", "4c", 0.25, 0.25, 0.25], ["S", "8h", 0, -0.0005, 0.7629], ["S", "8i", 0.2336, 0.25, 0.0022]], "relaxed_in": "r²SCAN", "starting_structure": "a calculated one from the Alexandria database"}, "values": {"anisotropy_constant_MJ_per_m3": 0.016, "anisotropy_energy_meV_per_magnetic_atom": 0.012, "easy_axis": "b", "hard_axis": "a", "direction_is_clear_of_the_k_point_error": true, "anisotropy_field_T": 0.14, "magnetic_hardness_parameter": 0.5, "bound_on_the_energy_product_kJ_per_m3": 15, "spin_magnetisation_T": 0.28, "orbital_moments_μB": {"spins along b": {"Cu": 0.014, "Mn": 0.003}, "spins along c": {"Cu": 0.013, "Mn": 0.003}}}, "ground_state": {"method": "r²SCAN", "program": "dft", "energy_above_hull_meV_per_atom": 58, "magnetic_order": "ferromagnetic"}, "notes_on_the_results": {"notes": ["Spin–orbit coupling is added to the collinear state by second variation. In r²SCAN the spin moments within atomic spheres are Cu −0.14, Mn 3.44, S1 −0.10, S2 −0.10 μB.", "The easiest direction is b. Spins along c cost 0.0123 meV per magnetic atom more, and along a, the hardest, 0.0235. The barrier between the first two is K = 0.0156 MJ/m³, to within about 0.0053 from the k-points and how they are summed.", "In meV per magnetic atom, the energy along c less that along b is made of −0.0241 from spin–orbit coupling in second variation with smearing, −0.0023 from removing the smearing and +0.0388 from the dipolar fields between the atoms (without a sample's shape). Half the change in each element's spin–orbit energy is Cu +0.0100, Mn +0.0285, As −0.0240, S −0.0386. That splits what two elements cause together equally between them, and would add up to the first part if second order were exact.", "Orbital moments are means over a site's atoms, projected on orthogonalised (Löwdin) atomic orbitals, in second variation, and positive where parallel to the atom's spin.", "The dipolar part is summed over the spin density of the run without spin–orbit coupling. It leaves out each atom's field on itself, taking an atom to be all the points that lie nearest to it. With touching spheres as the atoms, it would be +0.0392 meV per magnetic atom, in place of +0.0388.", "In its projected form, r²SCAN sees the spin density only along the direction that is being tested, so a tilt of the spins away from that direction has no exchange field. Symmetry lets the spins cant when they lie along some of these directions. The projected form leaves out the energy of that canting, which can exceed the whole anisotropy, and reverse its sign.", "The finest k-mesh has 1,536 points. The directions' energies are summed on it by tetrahedra, which have no smearing but converge more slowly with the k-mesh. The density, the spin and orbital moments and the elements' shares have a Gaussian smearing of 0.1 eV. The PAW data and the cutoff, of 528 eV, are the defaults of the DFT code."]}, "run_times": {"this_property": ["r²SCAN single point (14 atoms, 192 k-points, spin-polarised): 63 s on 4 vCPUs (Intel Xeon).", "NumPy and SciPy, dipolar sum over the spin density: 19 s on 4 vCPUs (Intel Xeon).", "r²SCAN single point with force-theorem magnetic anisotropy, continued from the converged state (14 atoms, 192 k-points, 1,536-point k-mesh for the non-self-consistent bands, spin-polarised): 8.4 min on 4 vCPUs (Intel Xeon).", "Together these used 39 vCPU-minutes."]}}